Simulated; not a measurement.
{"formula": "CaFeSi2O6", "space_group": "C2/c", "property": "relaxed structure and ground state", "method": {"name": "LAK", "program": "VASP 6.6.1", "in_general": "The crystal is relaxed with density functional theory in VASP, a plane-wave PAW code, using LAK, a meta-GGA functional, with spin. DFT starts from a learned potential's guess (PET-MAD or PET-OMat) where that lies near the starting structure, and from the starting structure too where the guess goes far. A few collinear magnetic orders are tried wherever a moment survives, and the relaxation keeps the starting symmetry unless such an order lowers it. All this is at 0 K, for perfectly ordered crystals, without zero-point energy, spin–orbit coupling, a Hubbard U or long-range dispersion forces. VASP gives the energies, forces and stresses, and our own optimiser moves the atoms and the cell, with the stress corrected for the finite cutoff."}, "structure": {"cell": {"a": 9.891, "b": 9.037, "c": 5.251, "beta": 104.23}, "sites": [["Ca", "4e", 0, 0.1988, 0.25], ["Fe", "4e", 0, 0.5902, 0.25], ["Si", "8f", 0.2115, 0.0929, 0.7663], ["O", "8f", 0.1214, 0.4079, 0.156], ["O", "8f", 0.135, 0.2454, 0.6757], ["O", "8f", 0.1501, 0.0203, 0.008]], "relaxed_in": "LAK", "starting_structure": "a measured one from the Crystallography Open Database", "before_relaxation": {"space_group": "C2/c", "cell": {"a": 9.845, "b": 9.029, "c": 5.245, "beta": 104.78}, "sites": [["Ca", "4e", 0, 0.1997, 0.25], ["Fe", "4e", 0, 0.5925, 0.25], ["Si", "8f", 0.2122, 0.0924, 0.7675], ["O", "8f", 0.1196, 0.4099, 0.1523], ["O", "8f", 0.1372, 0.2464, 0.6768], ["O", "8f", 0.1499, 0.0197, 0.0074]]}}, "values": {"volume_Å3_per_atom": 11.37, "density_g_per_cm3": 3.62, "formation_energy_eV_per_atom": -2.825, "band_gap_eV": 0.98, "least_direct_gap_eV": 0.98, "magnetic_order": "ferromagnetic", "net_spin_moment_μB_per_formula_unit": 4.0, "largest_atomic_spin_moment_μB": 3.49}, "measured": ["Measured at 298 K: a = 9.845 Å, b = 9.029 Å, c = 5.245 Å and β = 104.78° (Redhammer, American Mineralogist, 2006; COD 9010072). The relaxed volume is 0.9% larger. In the measured cell, the relaxed fractional coordinates put every atom within 0.03 Å of its measured place."], "notes_on_the_results": {"notes": ["Relaxed CaFeSi₂O₆: space group C2/c, 20 atoms in the primitive cell, 11.37 Å³ per atom, 3.62 g/cm³", "Neighbours: Ca has 8 O (4 at 2.34 to 2.36 and 4 at 2.64 to 2.71 Å). Fe has 6 O (2 at 2.10 and 4 at 2.17 Å) [FeO₆ octahedron, angles 81 to 95°]. Si has 4 O at 1.59 to 1.69 Å [SiO₄ tetrahedron, angles 104 to 118°]. O1 has 1 Si at 1.60 Å, 2 Fe at 2.17 Å and 1 Ca at 2.36 Å. O2 has 1 Si at 1.59 Å, 1 Fe at 2.10 Å and 1 Ca at 2.34 Å. O3 has 2 Si at 1.67 and 1.69 Å (136° apart) and 2 Ca at 2.64 and 2.71 Å. The shortest Fe–Fe distance is 3.09 Å, Si–Si 3.12 Å, Ca–Si 3.14 Å, Ca–Fe 3.25 Å and Fe–Si 3.32 Å.", "Formation energy: −2.825 eV per atom, from fcc Ca (space group Fm-3m), ferromagnetic bcc Fe (space group Im-3m), Si (space group Fd-3m) and O₂ molecules.", "Magnetism: ferromagnetic, with a net moment of 4.00 μB per formula unit (μ₀M = 0.410 T). The moments within atomic spheres, whose radii are about 0.4 of each atom's shortest bond and so grow with it, are Fe 3.49, O1 0.06, O2 0.04 μB.", "This is the lowest state found from 11 collinear starts. On the structure relaxed from parallel spins, rougher runs with fewer k-points give the states these energies in meV per Fe, by the share of Fe–Fe pairs that are opposed: half at 3.09 Å, half at 5.77 Å and all at 6.70 Å, −4.0; parallel, 0; half at 3.09 Å, all at 5.77 Å and half at 6.70 Å, +5.0; half at 3.09 Å, none at 5.77 Å and half at 6.70 Å, +6.3; all at 3.09 Å, all at 5.77 Å and none at 6.70 Å, +31. With each relaxed and with the full k-points, the best other state lies 12.5 meV per Fe higher. The list leaves out further states, from +15.7 up.", "Band gap (LAK): 0.98 eV, direct, at Γ. Both edges belong to the minority spin."]}, "run_times": {"this_calculation": ["VASP, LAK single point, 7 runs (20 atoms, light settings): from 4.5 min (40 k-points) to 12 min (48 k-points, spin-polarised) on 4 vCPUs, summing to 63 min.", "VASP, LAK single point, 16 runs (spin-polarised): from 8.2 min (20 atoms, 90 k-points) to 2.7 h (40 atoms, 48 k-points) on 16 vCPUs, summing to 11 h.", "The learned potential PET-OMat, finite-difference Hessian to precondition DFT's relaxation, 5 runs: from 9 s (20 atoms) to 16 s (40 atoms) on 4 vCPUs (AMD EPYC), summing to 59 s.", "VASP, LAK relaxation, 5 runs (spin-polarised): from 17 min (20 atoms, 48 k-points, 3 steps) to 1.7 h (40 atoms, 12 k-points, 5 steps) on 16 vCPUs, summing to 4.1 h.", "VASP, LAK relaxation, 2 runs (40 atoms, 12 k-points, spin-polarised, 5 steps): 36 min to 2.3 h each on 32 vCPUs (AMD EPYC).", "VASP, LAK single point with band energies (20 atoms, 96 k-points, bands at 199 k-points, spin-polarised): 34 min on 16 vCPUs (Intel Xeon).", "Together these used 349 vCPU-hours."]}}